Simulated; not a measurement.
{"step": "CH3CH2CH2C* → CH3CH2CHC* + H*", "face": "tetragonal MoSi₂(110)", "about": "Part of a network of reactions for the thermal atomic layer deposition of MoSi2 on itself. The slab was cut from the crystal at rev-vdW-DF2's lattice (a = 3.215, c = 7.867 Å), and is 6.8 Å thick, with its lowest 50% of atoms held and Mo and Si outermost. In rev-vdW-DF2 its surface energy is 8% above that of the lowest face that was tried, (112), at chemical potentials midway between those of the film's equilibria with its two neighbouring solids. In rev-vdW-DF2's tests of this slab with Cl, CO and an adatom, a finer k-mesh than the energies' moved an energy of adsorption by up to 0.005 eV (0.2%), a wider cell (where the site was the same) by 0.007 eV (0.3%), and more held layers by 0.04 eV (2.1%), where the percentages are of those energies' mean size. The film is taken to be this form of the crystal, though it may grow in another, or be amorphous.", "method": "Plane-wave PAW DFT in our DFT code. rev-vdW-DF2 made the structures and vibrations, from starts that learned potentials proposed, and r²SCAN+rVV10, optB88-vdW and RPBE are single points on those structures. optB88-vdW is close kin to rev-vdW-DF2, so their agreement shows little, and RPBE has no dispersion, so it binds large fragments too weakly. A star marks what is adsorbed. Each fragment is alone in its cell on a clean face, where a film that grows is crowded and rough. Energies are electronic, with no zero-point energy unless they say so. The slab is Mo28Si56, with its lowest 42 atoms held, in a cell of 1.25 nm² by 25 Å, with a dipole correction. Its k-mesh is 2×2 shifted for structures and 3×3 for energies, which are extrapolated from a Gaussian smearing of 0.2 eV. Each energy had a search for lower electronic states. rev-vdW-DF2's also tested for a magnet, and the other methods have spin only where it found one. Wavenumbers are with the slab held still, so by the reduced mass the stretch of a bond to one of its atoms is too low, by up to about half where that atom is much the lighter. Reactants and products are each at their lowest found, and apart, from runs that aren't among those timed here. Atoms count as bonded within 1.22 times the sum of their covalent radii plus 0.1 Å, and hollows of different stacking aren't told apart.", "search": "The learned potential PET-MAD began 18 scans and 40 guesses with the bonds half made, and refined the lowest, which it also tried at 24 other places. Another learned potential climbed from 32 copies of the lowest tops. DFT tried 4 of the lowest paths, and a lower one may exist. Moves between sites and conformers are taken to be faster than the step. One calculator jumped between all these structures, which is the likely cause of any warning on its trajectory's energy.", "known_errors": ["Against 15 barriers of small molecules on Ru, Rh, Ir and NiAl, derived from measurements (three are those of functionals that match molecular beams, one of them RPBE), the mean absolute error was 0.41 eV (46% of the mean size) in rev-vdW-DF2, 0.50 (55%) in r²SCAN+rVV10, 0.35 (39%) in optB88-vdW and 0.16 (18%) in RPBE. On average rev-vdW-DF2 put the 7 from the gas 0.56 eV (77%) too low, the 5 splittings on the surface 0.29 eV (31%) too low and the 3 recombinations 0.28 eV (22%) too high. In rev-vdW-DF2, 29 differences between them of over 0.2 eV (0.87 on average) were 58% off, and 86% had the right sign. So rev-vdW-DF2 missed our pass mark (0.2 eV and 25%, with differences under 50% off and 85% right in sign). RPBE met it. Trends between faces are barely tested. No measured case had a halogen, a precursor or a large ligand, or was on Mo or a silicide.", "A random 162 steps were searched again on PET-MAD alone, about three times as hard and from another seed. In rev-vdW-DF2 its top was over 0.1 eV lower (about 14% of a typical barrier) in 24, and that much higher in 11. Only 10 of the lower ones were converged saddles that lead to the products, and those were at most 0.5 eV lower.", "As a test of the program alone, VASP made r²SCAN+rVV10 single points on the same structures for 1099 steps of smaller fragments without spin. Its barriers differed from our DFT code's by a mean 0.004 eV (0.6% of their mean size), and by at most 0.03."], "outcome": "The top is a saddle that was converged on DFT's forces, with a negative curvature along its mode. DFT relaxations from its two sides gave the structures before and after it. Those could stop at 0.05 eV/Å, so either may be a shelf and no true minimum.", "top_above_the_reactants_eV": {"rev-vdW-DF2": 0.64, "r²SCAN+rVV10": 0.8, "optB88-vdW": 0.69, "RPBE": 0.56, "range": "0.24 eV, 36% of their mean size (0.16 eV without RPBE)"}, "reaction_energy_eV": {"rev-vdW-DF2": 0.42, "r²SCAN+rVV10": 0.6, "optB88-vdW": 0.41, "RPBE": 0.34, "range": "0.26 eV, 59% of their mean size (0.19 eV without RPBE)", "signs": "agree"}, "rates": {"about": "By transition-state theory, at kT/h over the highest in free energy of the top and the two sides, with no tunnelling, diffusion or count of equivalent paths. Where two fragments meet, a constant is per site, and is to be multiplied by both coverages. The adsorbate's atoms vibrate harmonically on a rigid slab, with imaginary modes and those under 50 cm⁻¹ raised to that, which understates the entropy of what is loosely bound.", "°C": [200, 300, 400], "forward": {"rev-vdW-DF2_zero_point_change_to_the_top_eV": -0.15, "rev-vdW-DF2_prefactor_over_the_top_at_300_°C_per_s": "1.8e+13", "log10_rate_constant_per_s": {"rev-vdW-DF2": [7.9, 8.9, 9.6], "r²SCAN+rVV10": [6.3, 7.6, 8.5], "optB88-vdW": [7.4, 8.5, 9.3], "RPBE": [8.7, 9.6, 10.2], "range": [2.4, 2.0, 1.7], "range_without_RPBE": [1.6, 1.3, 1.1]}}, "backward": {"rev-vdW-DF2_zero_point_change_to_the_top_eV": 0.02, "rev-vdW-DF2_prefactor_over_the_top_at_300_°C_per_s": "4.1e+12", "log10_rate_constant_per_s": {"rev-vdW-DF2": [10.0, 10.4, 10.8], "r²SCAN+rVV10": [10.3, 10.7, 11.0], "optB88-vdW": [9.4, 10.0, 10.4], "RPBE": [10.0, 10.5, 10.8], "range": [0.9, 0.7, 0.6], "range_without_RPBE": [0.9, 0.7, 0.6]}}}, "in_rev-vdW-DF2": {"apart": {"CH3CH2CH2C*": "C to 2 Mo and 2 Si; H to 1 Mo", "CH3CH2CHC*": "C to 1 Mo and 2 Si; C to 1 Mo", "H*": "H to 1 Mo"}, "along_the_path": {"before": {"eV_against_the_top_on_the_structures_mesh": -0.33, "parting_C2–H3_Å": 1.18, "bonded": "C to 1 Mo and 2 Si; C to 1 Mo; H to 1 Mo"}, "top": {"eV_against_the_top_on_the_structures_mesh": 0.0, "parting_C2–H3_Å": 1.76, "bonded": "C to 1 Mo and 2 Si; C to 1 Mo; H to 1 Mo"}, "after": {"eV_against_the_top_on_the_structures_mesh": -0.15, "parting_C2–H3_Å": 2.5, "bonded": "C to 1 Mo and 2 Si; C to 1 Mo; H to 1 Mo and 1 Si"}}, "at_the_top": {"bonds_to_the_slab_Å": {"C1–Si(s)": [1.89, 1.89], "C1–Mo(s)": [2.27], "C2–Mo(s)": [2.44], "H3–Mo(s)": [1.77]}, "own_bonds_Å": {"C1–C2": 1.43, "C2–C5": 1.51, "C5–C8": 1.52}, "bader_charge_e": -1.68, "bader_charges_e": {"C1": -1.54, "C2": -0.07, "C5": 0.06, "C8": 0.03}, "work_function_eV": {"clean": 4.45, "with_it": 4.13}, "d_band_centre_of_the_bonded_atoms_when_clean_eV": -0.11, "largest_move_of_a_slab_atom_Å": 0.14, "wavenumbers_cm-1": "645i 51 81 143 212 231 273 357 449 474 559 664 767 871 982 1023 1059 1102 1207 1235 1282 1357 1366 1412 1442 1444 1744 2903 2929 2936 2964 2992 3009", "structure_Å": "C1 0.00 0.00 1.19; C2 0.15 0.97 2.23; H3 0.38 2.59 1.58; H4 -0.79 1.32 2.69; C5 1.32 0.95 3.18; H6 2.21 0.55 2.66; H7 1.07 0.20 3.96; C8 1.64 2.29 3.84; H9 2.41 2.17 4.61; H10 0.74 2.71 4.32; H11 2.00 3.02 3.10; Si(s) 1.30 -0.70 0.01; Si(s) -1.45 -0.18 -0.01; Mo(s) 0.37 1.88 -0.03"}}, "run_times": ["a search for a fragment's poses with the learned potential PET-MAD (95 atoms): 719 s on 16 vCPUs (AMD EPYC).", "a search for a step's saddles with the learned potential PET-MAD (95 atoms): 899 s on 16 vCPUs (Intel Xeon).", "rev-vdW-DF2 search for a saddle and its ends in our DFT code, with the learned potential PET-MAD choosing the steps, 2 runs (95 atoms): 922 to 1,160 s each on 16 vCPUs (Intel Xeon).", "rev-vdW-DF2 relaxation of a slab in our DFT code (84 atoms): 23 s on 16 vCPUs (AMD EPYC).", "rev-vdW-DF2 single point on a slab in our DFT code, with a search for lower electronic states, 3 runs (84 to 95 atoms): 23 to 541 s each on 16 vCPUs (AMD EPYC, Intel Xeon).", "r²SCAN+rVV10 single point on a slab in our DFT code, with a search for lower electronic states, 2 runs (84 to 95 atoms): 89 to 169 s each on 16 vCPUs (AMD EPYC).", "optB88-vdW single point on a slab in our DFT code, with a search for lower electronic states, 2 runs (84 to 95 atoms): 34 to 59 s each on 16 vCPUs (AMD EPYC).", "RPBE single point on a slab in our DFT code, with a search for lower electronic states, 2 runs (84 to 95 atoms): 37 to 42 s each on 16 vCPUs (AMD EPYC).", "searches for saddles and their ends with a learned potential, and not DFT (95 atoms): 32 s on one shared H100.", "rev-vdW-DF2 force constants of an adsorbate by finite differences in our DFT code, 2 runs (95 atoms): 761 to 1,525 s each on 16 vCPUs (Intel Xeon)."]}